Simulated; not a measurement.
{"formula": "BaSc(AsO4)2", "space_group": "C2/m", "property": "Bader charges", "method": {"name": "r²SCAN, with Bader's analysis of the density", "program": "our DFT code", "known_error": "In our tests on over 100 crystals, our DFT code's and VASP's mean charges of an element differed by 0.01 e in the median, and by about 0.3 e at most, in perchlorates, where our DFT code's match a calculation with all the electrons."}, "notes": ["Sites are numbered by element in the order of the structure's list, and are given only where an element's atoms differ by 0.05 e or more.", "A Bader charge is not an oxidation state: in a salt it's usually smaller, and in an alloy it also counts how the atoms share the space.", "Our own script averages the atoms' charges, and gives any maximum of the density on a bond between two like atoms of a non-metal or metalloid to those atoms.", "Electrons between the atoms, as in an electride, count as an atom's unless the density has a maximum there.", "The remaining notes are on the crystal's structure and ground state.", "r²SCAN can give a metal moments that are too large, or that the real one lacks, and can choose the wrong order."], "caution": "The crystal's structure or ground state is in some doubt; see the notes after the results.", "values": {"mean_charges_e": {"Ba": 1.71, "Sc": 2.19, "As": 2.83, "O": -1.2}, "charges_of_unlike_sites_e": {"O1": -1.07, "O2": -1.21, "O3": -1.25}, "mean_basin_volumes_Å3": {"Ba": 25.5, "Sc": 8.3, "As": 8.0, "O": 16.7}}, "structure": {"cell": {"a": 8.452, "b": 5.559, "c": 7.955, "beta": 93.81}, "sites": [["Ba", "2a", 0, 0, 0], ["Sc", "2c", 0, 0, 0.5], ["As", "4i", 0.3795, 0, 0.713], ["O", "4i", 0.247, 0, 0.5413], ["O", "4i", 0.3067, 0, 0.9028], ["O", "8j", 0.0096, 0.2498, 0.3043]], "relaxed_in": "r²SCAN", "starting_structure": "a calculated one from the Alexandria database"}, "ground_state": {"method": "r²SCAN", "program": "our DFT code", "energy_above_hull_meV_per_atom": 117, "magnetic_order": "ferromagnetic", "kind_of_order_is_decided_in_this_method": false}, "notes_on_the_results": {"notes": ["The remaining notes are on the crystal's structure and ground state.", "The magnetic order is undecided, since the lowest states are too close to rank with confidence.", "The ground state's Fermi level lies about 0.5 eV below a gap of about 4.4 eV, with 1 hole between them for every 12 atoms. The crystal's carriers and moments are those of holes in its anions' p bands. A functional without exact exchange spreads such holes too far, and so can a hybrid on the same symmetric structure. A real crystal would probably trap them, on single anions or in bonds between two, and not be a magnetic metal."]}, "run_times": {"this_property": ["Our DFT code, r²SCAN single point with Bader charges (12 atoms, 480 k-points, spin-polarised): 41 s on 16 vCPUs (AMD EPYC)."]}}